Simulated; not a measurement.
{"formula": "In4Cl3F", "space_group": "Pmn2_1", "property": "relaxed structure and formation energy", "method": {"name": "r²SCAN+rVV10", "program": "dft"}, "notes": ["A learned potential took the relaxation's first steps, and DFT finished it. No distortion of lower symmetry was looked for, except any that an order of spins or orbitals brings, so the crystal may be unstable against one.", "The hull is built from a list of measured and predicted phases of these elements, in the same method. Most of those were relaxed by a learned potential and then loosely by DFT, which in a few left the potential's cell as it was.", "A label such as In1 counts that element's sites, in the structure's order.", "The formation energy is relative to fcc In, Cl₂ molecules and F₂ molecules.", "Our list of phases has no other structure of this formula, so none was compared.", "The gap of a halide in r²SCAN+rVV10 is typically 25 to 35% too narrow, by our tests."], "caution": "Some of these results are doubtful; see the notes after them.", "structure": {"cell": {"a": 11.525, "b": 6.174, "c": 5.98}, "sites": [["In", "2a", 0, 0.2272, 0], ["In", "2a", 0, 0.6281, 0.377], ["In", "4b", 0.1688, 0.7795, 0.9191], ["Cl", "2a", 0, 0.0482, 0.5136], ["Cl", "4b", 0.2541, 0.3471, -0.011], ["F", "2a", 0, 0.5766, 0.7542]], "relaxed_in": "r²SCAN+rVV10", "before_relaxation": {"source": "a calculated one from the Alexandria database", "space_group": "Pmn2_1", "cell": {"a": 10.565, "b": 7.718, "c": 6.434}, "sites": [["In", "2a", 0, 0.0963, 0], ["In", "2a", 0, 0.7361, 0.4196], ["In", "4b", 0.1938, 0.7153, 0.9612], ["Cl", "2a", 0, 0.0807, 0.5513], ["Cl", "4b", 0.2073, 0.3426, 0.0304], ["F", "2a", 0, 0.6666, 0.7679]]}}, "values": {"formation_energy_eV_per_atom": -1.184, "energy_above_hull_meV_per_atom": 46, "cohesive_energy_eV_per_atom": 3.11, "band_gap_eV": 1.55, "gap_is_direct": false, "least_direct_gap_eV": 1.63, "density_g_per_cm3": 4.56, "volume_Å3_per_atom": 26.6, "magnetic_order": "none", "dimensions_of_bonding": 3, "is_polar": true, "nearest_neighbours_Å": {"In–F": 2.28, "In–Cl": 2.72}, "neighbours": {"In1": "1 F at 2.61 Å, 4 Cl (2 at 3.02, 1 at 3.11 and 1 at 3.26 Å) and 3 In (1 at 3.35 and 2 at 3.41 Å)", "In2": "1 F at 2.28 Å, 3 Cl (1 at 2.72 and 2 at 2.92 Å) and 1 In at 3.35 Å [InFCl₃, all to one side, with angles of 77, 81, 83 and 153°]", "In3": "1 F at 2.51 Å and 2 Cl at 2.83 and 2.88 Å [distorted InFCl₂ trigonal pyramid]", "Cl1": "3 In (1 at 2.72, 1 at 3.11 and 1 at 3.26 Å)", "Cl2": "4 In at 2.83 to 3.02 Å", "F": "4 In (1 at 2.28, 2 at 2.51 and 1 at 2.61 Å)"}, "lowest_mixture_of_other_formulas": [{"formula": "In7Cl9", "space_group": "Pa-3", "share_of_atoms": 0.667, "formation_energy_eV_per_atom": -1.137, "structure_is_from": "the Materials Project"}, {"formula": "InF2", "space_group": "C2/c", "share_of_atoms": 0.188, "formation_energy_eV_per_atom": -2.52, "structure_is_from": "Alexandria"}, {"formula": "In", "share_of_atoms": 0.146}], "energy_above_that_mixture_meV_per_atom": 46}, "notes_on_the_results": {"notes": ["The crystal's relaxation moved far from the starting structure.", "Through its 4 Cl and 1 F, In1 shares edges with 2 In, and corners with 9 In (In–Cl/F–In 92 to 164°). Through its 3 Cl and 1 F, In2 shares edges with 2 In, and corners with 7 In (In–Cl/F–In 92 to 164°). Through its 2 Cl and 1 F, In3 shares edges with 2 In, and corners with 5 In (In–F/Cl–In 101 to 120°).", "No moments survive from a start with parallel spins.", "The band gap is indirect, from the zone-boundary point k = (0, 0.5, 0.5) to a point near k = (0, 0.2, 0.34). The least direct gap lies at the zone-boundary point k = (0, 0.5, 0.5). Here k is in the reciprocal axes of the conventional cell."], "on_the_method": {"known_error": "On compounds with a large volume per atom in our tests, it missed measured formation enthalpies by 0.06 eV per atom and volumes by 1.7% on average. Its competing phases and elements may have used any of our builds. Put on one zero, their energies agreed within 0.13 meV per atom in nine of ten, but about one magnetic run in fifty ended in another state."}}, "run_times": {"relaxation_and_ground_state": ["The learned potential PET-MAD, first guess at the structure, which DFT may not use (16 atoms): 14 s on 4 vCPUs (AMD EPYC).", "r²SCAN+rVV10 single point (16 atoms, 24 k-points, spin-polarised): 38 s on 4 vCPUs (Intel Xeon).", "r²SCAN+rVV10 relaxation, 3 runs (16 atoms): from 13 s (24 k-points, 7 steps) to 37 s (24 k-points, 13 steps) on 16 vCPUs, summing to 67 s.", "r²SCAN+rVV10 single point with band energies, 2 runs (16 atoms, 24 k-points): 12 s (bands at 32 k-points) and 13 s (bands at 58 k-points) on 16 vCPUs (Intel Xeon).", "Together these used 28 vCPU-minutes."]}}